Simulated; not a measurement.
{"formula": "Y3Mg3IrCuAu", "space_group": "P-6", "property": "Mössbauer parameters", "of": {"nucleus": "197Au"}, "method": {"name": "r²SCAN", "program": "dft", "known_error": "Those of linear gold(I) were 11 to 38% too small, and those of square-planar gold(III) up to 1.9 mm/s off, most of all where the measured one is near zero."}, "notes": ["Spin–orbit coupling is left out, which can move the gradients at and beside Ir and Au. In our tests it moved some heavy elements' by next to nothing, and Bi's in Bi₂Se₃ by over half.", "The line was fitted to shifts from −1.47 to +2.45 mm/s, so one outside that range may be further off."], "values": {"sites": {"Au": {"isomer_shift_mm_per_s": null, "quadrupole_splitting_mm_per_s": 1.62, "Vzz_1e21_V_per_m2": 15.3, "asymmetry": 0, "Vzz_axis": "along c"}}}, "structure": {"cell": {"a": 7.521, "c": 3.95}, "sites": [["Y", "3j", 0.3133, 0.0708, 0], ["Mg", "3k", 0.0899, 0.6665, 0.5], ["Ir", "1b", 0, 0, 0.5], ["Cu", "1c", "1/3", "2/3", 0], ["Au", "1f", "2/3", "1/3", 0.5]], "relaxed_in": "r²SCAN", "starting_structure": "a calculated one from the Open Quantum Materials Database"}, "ground_state": {"method": "r²SCAN", "program": "dft", "energy_above_hull_meV_per_atom": 0, "magnetic_order": "none"}, "notes_on_the_results": {"notes": ["The parameters are for atoms at rest. Velocities are for the γ ray of 77.3 keV. The splitting has the sign of eQVzz, for the ground level's tabulated quadrupole moment Q of +547 mb (Stone, IAEA, INDC(NDS)-0833, 2021).", "At Au the isomer shift comes out as +6.65 mm/s.", "By Löwdin's projections in the DFT code, Au's d orbitals hold 9.66 electrons, and dxy + dx²−y² − (dxz + dyz)/2 − dz² is 0.00, with z along the axis of Vzz. These counts move charge from anions to cations, so they compare only between sites with like neighbours, and to about 0.03 electron. A positive imbalance makes Vzz more positive, but uneven p orbitals, which aren't counted, often outweigh it.", "The isomer shift is against a source in Pt, from the density at the nucleus by a straight line that is fitted to the measured shifts of 12 sites. It misses those by nearly a fifth of their range, so the shift isn't given as a value."]}, "run_times": {"this_property": ["r²SCAN single point with electric field gradients (9 atoms, 2,541 k-points): 68 s on 4 vCPUs (Intel Xeon).", "r²SCAN single point with electric field gradients on a coarser k-mesh as a check (9 atoms, 1,200 k-points): 58 s on 4 vCPUs (Intel Xeon).", "r²SCAN single point (9 atoms, 588 k-points): 42 s on 4 vCPUs (AMD EPYC).", "Together these used 11 vCPU-minutes."]}}